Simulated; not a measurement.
{"material": "amorphous Al₀.₈Sc₀.₂O₁.₅ on monolayer WSe₂", "family": "amorphous insulators on monolayer channels", "design": {"channel": "WSe2", "host": "Al", "guest": "Sc", "share": 0.2, "nitrogen": 0}, "what": "one periodic stack of amorphous Al₀.₈Sc₀.₂O₁.₅ and monolayer WSe₂, with two interfaces", "formula": "Al45Sc11W12H8O88Se24", "method": "A stack is periodic, with one perfect trigonal prismatic sheet of 12 formula units between the two faces of a film of the insulator. The film was melted and quenched alone by the learned potential PET-MAD, with every mass set to 25 u, and four hydrogens on each face, which extra anions balance (two H₂O in an oxide). Restraints kept it within 21 Å, the anions apart, and each hydrogen on an anion near its face. That potential, with D3's dispersion, laid the sheet on the film and set the stack's height. Then r²SCAN+rVV10 relaxed its atoms for up to about eight steps at Γ, and r²SCAN at one other k-point lined up the sheet and the film's middle by the potentials at their atoms. The insulator's edges are medians over 6 cells of the glass alone, which PET-MAD quenched and r²SCAN relaxed. They are from PBE0 with 1/ε∞ of exact exchange, in one snapshot of PET-MAD's zero-point and 300 K vibrations. The sheet is cut from the 2H crystal, as r²SCAN+rVV10 relaxes that. Its edges are the free sheet's in HSE06, each moved as spin–orbit coupling moves r²SCAN's. The code is our DFT code, but for the crystal, the spin–orbit shifts and the glass's ε∞, which are VASP's.", "check_against_measurements": {"summary": "This method failed its check, against 20 barriers for holes by photoemission on MoS₂ and WS₂ of one or more layers. A change of insulator was 1.31 eV off (root mean square), where 0.5 was allowed and predicting no change gives 1.28. The values were 1.0 eV off, and the worst, one each of TiO₂ and ZnO, 2.5 eV. Three changes of channel on silica were 0.95 eV off, against 0.57. Six conduction edges by internal photoemission were from 0.4 eV too low to 1.4 eV too high. These figures are from before hydrogen was tethered to the anions in the melt. The channel's gap, which the barrier for electrons subtracts, is unchecked, as are the density, the permittivity and the bonds.", "properties": {}}, "caveats": ["The barriers rest on the dipoles of the film's faces, which the potential and the assumed amount of hydrogen set, and the standard errors leave that out. The potential feels no long-range field, and nothing keeps a film unpolarised. So a stack's barriers are for the film's middle, between faces whose own can differ by 2 eV. An insulator that is grown on a sheet may meet it quite differently, and its screening of the sheet's gap isn't included.", "A stack has a gap if r²SCAN gives it over 0.3 eV at its one k-point. The others are averaged in, and the mean is unsound if they are the majority.", "By our own rule, a cell is partly crystallised if its cations' strongest Bragg peak is over half a perfect crystal's. Glassy ones have 0.15 to 0.4 of it, and some lie between.", "The hybrid's gaps of these glasses can miss those of real films by about 2 eV either way. Silica's is 9.9 eV against a measured 8.9 (Afanas'ev and Stesmans, 2000).", "The quick quench leaves defects in some films, such as molecules of water, or silicon with under four anions."], "this_stack": {"electron_barrier_ev": 1.92, "hole_barrier_ev": 3.298, "r2scan_gap_at_one_k_point_ev": 2.27}, "mean_of_all_stacks": {"electron_barrier_ev": 1.637, "hole_barrier_ev": 3.582, "percent_with_a_gap": 100.0}, "partly_crystallised": false, "strongest_bragg_peak_of_the_cations": 0.189, "closest_pair_across_without_hydrogen": {"atoms": "Se–O", "angstrom": 3.03}, "hydrogens_on_no_anion": 0, "oxygens_with_two_or_more_hydrogens": 1, "quench_ps": 14.4, "structure_from_learned_potential": {"lattice_angstrom": [[11.424, 0.0, 0.0], [-5.712, 9.894, 0.0], [0.0, 0.0, 24.849]], "sites_fractional": [["W", 0.1655, 0.6564, 0.0668], ["Se", 0.832, 0.3236, 0.9987], ["Se", 0.831, 0.3223, 0.1327], ["W", 0.3334, 0.99, 0.0662], ["Se", 0.999, 0.6564, 0.9999], ["Se", 0.9984, 0.6562, 0.1336], ["W", 0.1671, 0.1578, 0.0657], ["Se", 0.8306, 0.8202, 0.9993], ["Se", 0.8317, 0.8237, 0.1333], ["W", 0.3322, 0.49, 0.0666], ["Se", 0.9993, 0.1567, 0.9986], ["Se", 0.9985, 0.1553, 0.131], ["W", 0.498, 0.8217, 0.0659], ["Se", 0.1651, 0.4897, 0.0002], ["Se", 0.1643, 0.4887, 0.1334], ["W", 0.4987, 0.3234, 0.0661], ["Se", 0.1657, 0.9898, 0.0003], ["Se", 0.166, 0.9903, 0.1328], ["W", 0.6646, 0.6558, 0.0667], ["Se", 0.3326, 0.3246, 0.9991], ["Se", 0.3322, 0.3231, 0.1332], ["W", 0.8316, 0.988, 0.0649], ["Se", 0.4987, 0.6552, 0.9995], ["Se", 0.4983, 0.6566, 0.1336], ["W", 0.6651, 0.157, 0.0654], ["Se", 0.3318, 0.8225, 0.9993], ["Se", 0.3329, 0.8236, 0.1332], ["W", 0.8316, 0.4896, 0.0663], ["Se", 0.4981, 0.1567, 0.9988], ["Se", 0.4995, 0.1567, 0.1328], ["W", 0.9976, 0.8223, 0.0666], ["Se", 0.6653, 0.4901, 0.9993], ["Se", 0.6651, 0.4892, 0.1334], ["W", 0.9979, 0.3235, 0.0658], ["Se", 0.6646, 0.989, 0.9984], ["Se", 0.6663, 0.9896, 0.1309], ["Al", 0.3504, 0.7757, 0.4635], ["O", 0.8295, 0.6747, 0.7124], ["Al", 0.4525, 0.0561, 0.459], ["O", 0.8463, 0.6603, 0.5882], ["Al", 0.9575, 0.1494, 0.3072], ["O", 0.3868, 0.5148, 0.3383], ["Sc", 0.5131, 0.972, 0.5641], ["O", 0.855, 0.197, 0.3419], ["Sc", 0.8188, 0.1334, 0.6151], ["O", 0.1366, 0.1933, 0.7238], ["O", 0.3028, 0.1574, 0.8892], ["O", 0.1151, 0.9165, 0.3416], ["O", 0.4195, 0.7568, 0.5942], ["Al", 0.2708, 0.6558, 0.7722], ["O", 0.3056, 0.5576, 0.8926], ["Al", 0.2457, 0.8757, 0.3611], ["O", 0.3581, 0.2456, 0.7739], ["O", 0.6888, 0.498, 0.8118], ["O", 0.5589, 0.4328, 0.4198], ["Al", 0.858, 0.7358, 0.5264], ["Al", 0.3306, 0.2804, 0.8415], ["Al", 0.2279, 0.3728, 0.3605], ["O", 0.6168, 0.4297, 0.5765], ["O", 0.4664, 0.2189, 0.6293], ["Al", 0.1051, 0.7948, 0.8182], ["Al", 0.4528, 0.686, 0.3645], ["Al", 0.4843, 0.2587, 0.5603], ["O", 0.208, 0.5539, 0.6141], ["O", 0.8216, 0.4198, 0.7428], ["O", 0.2624, 0.0817, 0.6919], ["O", 0.6814, 0.6571, 0.5135], ["O", 0.7784, 0.9332, 0.4369], ["O", 0.404, 0.1659, 0.4213], ["Al", 0.0221, 0.3028, 0.5253], ["Al", 0.5521, 0.5275, 0.357], ["O", 0.3736, 0.2904, 0.5195], ["O", 0.759, 0.9979, 0.8612], ["Al", 0.7637, 0.4607, 0.3067], ["O", 0.9353, 0.6762, 0.4829], ["O", 0.0838, 0.9546, 0.6071], ["O", 0.9656, 0.3089, 0.5896], ["Sc", 0.9094, 0.3368, 0.4002], ["Al", 0.0993, 0.0775, 0.6619], ["O", 0.0657, 0.0532, 0.4235], ["Sc", 0.5946, 0.8203, 0.8096], ["O", 0.0325, 0.5243, 0.4394], ["O", 0.8231, 0.4235, 0.6327], ["Al", 0.8281, 0.069, 0.7981], ["Al", 0.3894, 0.0618, 0.663], ["O", 0.6954, 0.148, 0.5588], ["O", 0.526, 0.1161, 0.7078], ["O", 0.9031, 0.1887, 0.2476], ["O", 0.1462, 0.6879, 0.7899], ["O", 0.3746, 0.4831, 0.6864], ["Al", 0.0495, 0.6165, 0.4986], ["Al", 0.0158, 0.4802, 0.62], ["O", 0.2742, 0.3345, 0.4195], ["O", 0.0144, 0.1435, 0.5208], ["O", 0.9149, 0.9822, 0.3238], ["O", 0.5716, 0.4353, 0.6967], ["O", 0.6321, 0.1766, 0.4394], ["Sc", 0.9839, 0.7685, 0.6488], ["Al", 0.5866, 0.8074, 0.6161], ["O", 0.922, 0.9038, 0.5192], ["O", 0.5964, 0.4177, 0.32], ["O", 0.5789, 0.6758, 0.403], ["Al", 0.0035, 0.0241, 0.5699], ["O", 0.3121, 0.6915, 0.7022], ["O", 0.2219, 0.7, 0.513], ["O", 0.6186, 0.6784, 0.6376], ["Sc", 0.766, 0.5381, 0.4393], ["O", 0.9875, 0.9537, 0.8952], ["O", 0.9441, 0.0617, 0.6293], ["O", 0.8948, 0.2662, 0.4754], ["O", 0.1958, 0.417, 0.5263], ["Sc", 0.7452, 0.8356, 0.3648], ["O", 0.6473, 0.6713, 0.3092], ["O", 0.1565, 0.8465, 0.8867], ["O", 0.0947, 0.6844, 0.6438], ["O", 0.5854, 0.6594, 0.7638], ["O", 0.782, 0.2012, 0.6871], ["Al", 0.2333, 0.5107, 0.6859], ["Al", 0.7328, 0.2388, 0.4978], ["O", 0.4621, 0.1125, 0.5276], ["Sc", 0.3662, 0.3026, 0.6878], ["O", 0.4475, 0.4574, 0.8566], ["O", 0.9752, 0.5231, 0.5551], ["Al", 0.1233, 0.3009, 0.7752], ["O", 0.3171, 0.6845, 0.3981], ["O", 0.3129, 0.9025, 0.4272], ["Al", 0.2851, 0.3489, 0.5615], ["Al", 0.524, 0.9694, 0.3114], ["Al", 0.2058, 0.0938, 0.7572], ["O", 0.2244, 0.2404, 0.6183], ["O", 0.1673, 0.2572, 0.8341], ["Al", 0.633, 0.0506, 0.7067], ["O", 0.8902, 0.6352, 0.2883], ["O", 0.9339, 0.7257, 0.8025], ["Al", 0.9035, 0.8245, 0.7536], ["O", 0.863, 0.93, 0.7907], ["Al", 0.7548, 0.2014, 0.284], ["O", 0.1056, 0.7005, 0.3566], ["O", 0.7931, 0.3614, 0.2646], ["Al", 0.2743, 0.7408, 0.6377], ["O", 0.6266, 0.9569, 0.6505], ["O", 0.0477, 0.4241, 0.6858], ["Al", 0.5552, 0.5811, 0.6998], ["Sc", 0.5762, 0.2625, 0.378], ["O", 0.3565, 0.9224, 0.6261], ["O", 0.7946, 0.4265, 0.377], ["O", 0.6706, 0.9948, 0.7644], ["Sc", 0.6192, 0.7938, 0.485], ["Sc", 0.6651, 0.3312, 0.6813], ["Al", 0.5949, 0.572, 0.5758], ["Al", 0.3905, 0.304, 0.4476], ["Al", 0.8338, 0.8938, 0.8658], ["O", 0.668, 0.8884, 0.5567], ["O", 0.4057, 0.7377, 0.817], ["Al", 0.9398, 0.0187, 0.4669], ["O", 0.1046, 0.4264, 0.361], ["Al", 0.1451, 0.5855, 0.3859], ["O", 0.1303, 0.2113, 0.3253], ["O", 0.635, 0.0348, 0.2531], ["Al", 0.9076, 0.3345, 0.7266], ["Al", 0.0782, 0.0453, 0.3566], ["Al", 0.1541, 0.009, 0.8794], ["O", 0.8382, 0.7069, 0.3852], ["O", 0.6798, 0.7349, 0.8619], ["O", 0.603, 0.1445, 0.3276], ["O", 0.1592, 0.9706, 0.8067], ["O", 0.4218, 0.6751, 0.4912], ["O", 0.3547, 0.9054, 0.31], ["Al", 0.6043, 0.5789, 0.8256], ["Al", 0.3167, 0.5986, 0.5504], ["Al", 0.8011, 0.4833, 0.5701], ["O", 0.4208, 0.5158, 0.5721], ["O", 0.749, 0.4027, 0.502], ["O", 0.4982, 0.9271, 0.4848], ["O", 0.2094, 0.4765, 0.7625], ["Al", 0.978, 0.7431, 0.3461], ["O", 0.941, 0.2377, 0.7763], ["O", 0.5634, 0.8526, 0.3409], ["O", 0.0227, 0.9281, 0.7075], ["Al", 0.8207, 0.5639, 0.7679], ["H", 0.9438, 0.6319, 0.2588], ["H", 0.657, 0.9897, 0.2255], ["H", 0.9237, 0.1822, 0.2104], ["H", 0.6568, 0.6531, 0.2723], ["H", 0.3937, 0.4967, 0.8734], ["H", 0.2169, 0.4903, 0.8804], ["H", 0.1156, 0.7868, 0.9169], ["H", 0.3398, 0.6347, 0.8664]]}, "structure_after_r2scan": {"lattice_angstrom": [[11.424, 0.0, 0.0], [-5.712, 9.894, 0.0], [0.0, 0.0, 24.849]], "sites_fractional": [["W", 0.1529, 0.6276, 0.068], ["Se", 0.8191, 0.2944, 0.9994], ["Se", 0.8172, 0.2934, 0.1341], ["W", 0.321, 0.9609, 0.0675], ["Se", 0.9865, 0.6276, 0.0004], ["Se", 0.9851, 0.6274, 0.1348], ["W", 0.1547, 0.1301, 0.067], ["Se", 0.8183, 0.7917, 0.9996], ["Se", 0.819, 0.7942, 0.1344], ["W", 0.319, 0.4607, 0.0679], ["Se", 0.9871, 0.1291, 0.9994], ["Se", 0.9858, 0.1256, 0.1329], ["W", 0.4848, 0.7924, 0.0669], ["Se", 0.1512, 0.4601, 0.001], ["Se", 0.1513, 0.4599, 0.1351], ["W", 0.4853, 0.2938, 0.0672], ["Se", 0.1543, 0.9628, 0.0015], ["Se", 0.1535, 0.9617, 0.1343], ["W", 0.6522, 0.6271, 0.0674], ["Se", 0.3202, 0.2967, 0.9998], ["Se", 0.32, 0.2946, 0.135], ["W", 0.8199, 0.9595, 0.0659], ["Se", 0.4854, 0.626, 1.0], ["Se", 0.486, 0.6275, 0.1349], ["W", 0.652, 0.1279, 0.0664], ["Se", 0.3188, 0.7931, 0.0], ["Se", 0.3203, 0.7942, 0.1349], ["W", 0.8187, 0.4603, 0.0673], ["Se", 0.4851, 0.1276, 0.9993], ["Se", 0.4868, 0.1277, 0.1346], ["W", 0.9854, 0.7943, 0.0674], ["Se", 0.652, 0.4604, 0.9999], ["Se", 0.6524, 0.4603, 0.1346], ["W", 0.9844, 0.2938, 0.0674], ["Se", 0.6517, 0.9597, 0.9993], ["Se", 0.6536, 0.96, 0.1322], ["Al", 0.3539, 0.7836, 0.4634], ["O", 0.8386, 0.6879, 0.712], ["Al", 0.4559, 0.0643, 0.4584], ["O", 0.8507, 0.6677, 0.5882], ["Al", 0.9638, 0.159, 0.3063], ["O", 0.3916, 0.5242, 0.3374], ["Sc", 0.5158, 0.98, 0.5638], ["O", 0.86, 0.2047, 0.3414], ["Sc", 0.8218, 0.1431, 0.6153], ["O", 0.1379, 0.2015, 0.724], ["O", 0.2983, 0.1605, 0.8893], ["O", 0.1194, 0.9259, 0.3421], ["O", 0.4231, 0.7653, 0.5934], ["Al", 0.2727, 0.6618, 0.7717], ["O", 0.2902, 0.5393, 0.8923], ["Al", 0.2497, 0.8847, 0.3612], ["O", 0.3506, 0.2447, 0.7745], ["O", 0.6909, 0.5047, 0.8095], ["O", 0.5631, 0.4413, 0.4193], ["Al", 0.861, 0.7425, 0.5264], ["Al", 0.3285, 0.2844, 0.842], ["Al", 0.233, 0.3825, 0.3597], ["O", 0.6197, 0.4379, 0.5761], ["O", 0.4757, 0.2259, 0.6287], ["Al", 0.1069, 0.7979, 0.8182], ["Al", 0.4565, 0.6944, 0.3641], ["Al", 0.488, 0.2665, 0.5601], ["O", 0.2113, 0.5621, 0.6134], ["O", 0.8265, 0.4295, 0.7418], ["O", 0.2683, 0.0927, 0.6902], ["O", 0.6842, 0.6647, 0.5139], ["O", 0.7814, 0.9397, 0.4365], ["O", 0.4077, 0.1751, 0.4208], ["Al", 0.0246, 0.31, 0.525], ["Al", 0.5573, 0.5369, 0.3558], ["O", 0.3768, 0.298, 0.5193], ["O", 0.7623, 0.0039, 0.8616], ["Al", 0.7684, 0.469, 0.3058], ["O", 0.9379, 0.6827, 0.4828], ["O", 0.0831, 0.9614, 0.6078], ["O", 0.9691, 0.3167, 0.5894], ["Sc", 0.9127, 0.3444, 0.3995], ["Al", 0.1044, 0.0899, 0.661], ["O", 0.0679, 0.0638, 0.4233], ["Sc", 0.5931, 0.8257, 0.8116], ["O", 0.0352, 0.532, 0.4388], ["O", 0.8245, 0.4279, 0.6318], ["Al", 0.8301, 0.0754, 0.7987], ["Al", 0.3942, 0.0698, 0.6625], ["O", 0.699, 0.1552, 0.5581], ["O", 0.5278, 0.1211, 0.7085], ["O", 0.9095, 0.1989, 0.247], ["O", 0.146, 0.6932, 0.7867], ["O", 0.3768, 0.4898, 0.6862], ["Al", 0.0524, 0.6235, 0.4983], ["Al", 0.0185, 0.4876, 0.6194], ["O", 0.28, 0.3448, 0.4187], ["O", 0.0125, 0.1488, 0.5215], ["O", 0.9198, 0.9916, 0.3236], ["O", 0.5743, 0.4429, 0.6967], ["O", 0.6348, 0.1843, 0.4388], ["Sc", 0.9881, 0.7769, 0.649], ["Al", 0.5896, 0.8157, 0.616], ["O", 0.9255, 0.9102, 0.5185], ["O", 0.6016, 0.4269, 0.3196], ["O", 0.5833, 0.6841, 0.4021], ["Al", 0.0012, 0.0282, 0.5702], ["O", 0.3156, 0.6989, 0.7015], ["O", 0.2248, 0.7068, 0.5126], ["O", 0.6209, 0.686, 0.6375], ["Sc", 0.7704, 0.5456, 0.4385], ["O", 0.9878, 0.9526, 0.8963], ["O", 0.9456, 0.069, 0.6299], ["O", 0.8982, 0.2746, 0.4749], ["O", 0.1983, 0.4233, 0.526], ["Sc", 0.7484, 0.8448, 0.3638], ["O", 0.652, 0.6807, 0.3081], ["O", 0.1613, 0.8482, 0.8863], ["O", 0.0975, 0.6916, 0.643], ["O", 0.5864, 0.6661, 0.7638], ["O", 0.7838, 0.2088, 0.6877], ["Al", 0.2351, 0.5174, 0.6855], ["Al", 0.7354, 0.2463, 0.4972], ["O", 0.4654, 0.1205, 0.527], ["Sc", 0.3695, 0.3099, 0.6905], ["O", 0.4524, 0.4609, 0.8566], ["O", 0.9776, 0.53, 0.5546], ["Al", 0.1259, 0.3091, 0.7755], ["O", 0.3213, 0.6932, 0.398], ["O", 0.3162, 0.911, 0.4273], ["Al", 0.2886, 0.3566, 0.5616], ["Al", 0.5292, 0.9789, 0.3108], ["Al", 0.1992, 0.0896, 0.755], ["O", 0.2288, 0.2487, 0.6186], ["O", 0.173, 0.2804, 0.8368], ["Al", 0.6357, 0.057, 0.7073], ["O", 0.8951, 0.6438, 0.288], ["O", 0.9356, 0.7318, 0.8033], ["Al", 0.9115, 0.8349, 0.7548], ["O", 0.8697, 0.9397, 0.7912], ["Al", 0.7607, 0.2098, 0.2828], ["O", 0.1098, 0.7097, 0.357], ["O", 0.7991, 0.3701, 0.2644], ["Al", 0.2774, 0.748, 0.6371], ["O", 0.6286, 0.9657, 0.6498], ["O", 0.0492, 0.4308, 0.6847], ["Al", 0.5566, 0.5884, 0.6998], ["Sc", 0.5792, 0.2706, 0.3769], ["O", 0.358, 0.9294, 0.6256], ["O", 0.7975, 0.4334, 0.3765], ["O", 0.6728, 0.9986, 0.7644], ["Sc", 0.6227, 0.8011, 0.4847], ["Sc", 0.6683, 0.3371, 0.6812], ["Al", 0.5972, 0.5794, 0.576], ["Al", 0.395, 0.3136, 0.4474], ["Al", 0.8363, 0.8991, 0.8659], ["O", 0.6719, 0.8953, 0.5565], ["O", 0.4038, 0.739, 0.818], ["Al", 0.9419, 0.0259, 0.4668], ["O", 0.1094, 0.4354, 0.3605], ["Al", 0.149, 0.5938, 0.3856], ["O", 0.1363, 0.2205, 0.3249], ["O", 0.6411, 0.0425, 0.253], ["Al", 0.9113, 0.3425, 0.7268], ["Al", 0.0829, 0.0551, 0.3566], ["Al", 0.1546, 0.0083, 0.8804], ["O", 0.8412, 0.713, 0.3843], ["O", 0.6819, 0.7407, 0.8614], ["O", 0.6094, 0.1539, 0.327], ["O", 0.1601, 0.9735, 0.8074], ["O", 0.4254, 0.6829, 0.4907], ["O", 0.36, 0.9162, 0.3105], ["Al", 0.6067, 0.5848, 0.8252], ["Al", 0.32, 0.6059, 0.5498], ["Al", 0.8037, 0.4903, 0.5697], ["O", 0.4237, 0.5237, 0.5717], ["O", 0.7517, 0.4101, 0.5013], ["O", 0.5019, 0.9352, 0.4845], ["O", 0.2108, 0.4836, 0.7611], ["Al", 0.9826, 0.7523, 0.3454], ["O", 0.9427, 0.2442, 0.7762], ["O", 0.5673, 0.8607, 0.3406], ["O", 0.0362, 0.9431, 0.7108], ["Al", 0.8251, 0.5729, 0.7671], ["H", 0.947, 0.6415, 0.2576], ["H", 0.6605, 0.9954, 0.2254], ["H", 0.926, 0.1872, 0.2099], ["H", 0.6629, 0.6658, 0.2709], ["H", 0.4002, 0.499, 0.8752], ["H", 0.2203, 0.4592, 0.8737], ["H", 0.1291, 0.7882, 0.9167], ["H", 0.3221, 0.6167, 0.8673]]}, "definitions": "The barrier for holes is the channel's valence edge less the insulator's, and that for electrons is the insulator's conduction edge less the channel's. By our own rule, the glass's valence edge passes over one filled level for every 20 anions, which in oxides usually puts it 0.2 to 0.7 eV under the highest, and with nitrogen can put it further. Its conduction edge passes over up to as many empty levels that are spread over fewer than ten atoms.", "run_times": ["r²SCAN and HSE06 on the channel in our DFT code, 2 runs (3 to 12 atoms): 24 to 45 s each on 16 vCPUs (AMD EPYC, Intel Xeon).", "melt, quench and vibrations of the glass with PET-MAD, 6 runs (125 atoms): 2,991 to 3,122 s each on 4 vCPUs (AMD EPYC).", "r²SCAN relaxation of the glass in our DFT code, 6 runs (125 atoms): 108 to 453 s each on 16 vCPUs (AMD EPYC, Intel Xeon).", "levels of the glass in our DFT code, once with HSE06 and twice with dielectric-dependent PBE0, 6 runs (125 atoms): 178 to 411 s each on 16 vCPUs (AMD EPYC, Intel Xeon).", "melt and quench of the film with PET-MAD, 16 runs (152 atoms): 2,308 to 3,425 s each on 4 vCPUs (AMD EPYC).", "relaxation of the sheet on the film with PET-MAD and D3, 16 runs (188 atoms): 581 to 938 s each on 4 vCPUs (AMD EPYC).", "r²SCAN+rVV10 relaxation of the stack in our DFT code, 16 runs (188 atoms): 78 to 265 s each on 16 vCPUs (AMD EPYC, Intel Xeon)."]}